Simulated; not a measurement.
{"formula": "CePO4", "space_group": "P2_1/c", "property": "the elastic constants, and the bulk, shear and Young's moduli", "method": {"name": "small strains, starting from the crystal as relaxed in PBEsol", "program": "our DFT code", "run_in": "PBEsol", "as_run": ["Our DFT code strained the relaxed crystal, in PBEsol."], "in_general": "The cell is strained slightly along each independent direction, its atoms are relaxed, and the elastic constants are read from the stresses, in the ground state's own method and magnetic order. The moduli are Hill's means for a dense polycrystal at 0 K. They say how a perfect crystal gives at first, and nothing of when it yields or breaks. Our DFT code, VASP or ABINIT gives the forces and stresses, and our own scripts fit the constants to them. Outside our DFT code they also relax the atoms, and they correct VASP's stress for its cutoff.", "caveats": ["The ground state's runs didn't search the filling of the open d or f shell, so a state of lower energy, perhaps with a gap, may have been missed."]}, "notes": ["Our DFT code strained the relaxed crystal, in PBEsol."], "values": {"bulk_modulus_in_GPa": 115, "shear_modulus_in_GPa": 53, "Young's_modulus_in_GPa": 139}, "structure": {"cell": {"a": 6.428, "b": 7.003, "c": 8.167, "beta": 126.14}, "sites": [["Ce", "4e", 0.1828, 0.1583, 0.2843], ["P", "4e", 0.3077, 0.6633, 0.1951], ["O", "4e", 0.1141, 0.6673, 0.617], ["O", "4e", 0.1914, 0.505, 0.2502], ["O", "4e", 0.3338, 0.6059, 0.0248], ["O", "4e", 0.4143, 0.2142, 0.1267]], "relaxed_in": "PBEsol", "starting_structure": "a measured one from the Crystallography Open Database"}, "notes_on_the_results": {"notes": ["Elastic constants in GPa (atoms relaxed under strains of about 2%, x along a and y in the plane of a and b): C₁₁ = 253, C₁₂ = 72.1, C₁₃ = 71.1, C₂₂ = 203, C₂₃ = 71.0, C₃₃ = 180, C₄₄ = 49.3, C₅₅ = 45.8, C₆₆ = 44.8, C₁₅ = −1.8, C₂₅ = −18.4, C₃₅ = −15.9, C₄₆ = −12.9.", "A polycrystal, by Hill's mean: bulk modulus 115 GPa, shear modulus 53.3 GPa, Young's modulus 139 GPa, Poisson's ratio 0.30."]}, "run_times": {"this_calculation": ["Our DFT code, PBEsol relaxation in a fixed cell for the elastic constants, 9 runs (24 atoms, 8×8×8 k-mesh, spin-polarised): from 2.8 min (3 steps) to 31 min (7 steps) on 16 vCPUs, summing to 2.2 h."]}}